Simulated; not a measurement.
{"formula": "MnTh2N3", "space_group": "Immm", "property": "plasma frequency and Fermi velocity", "method": {"name": "r²SCAN", "program": "The DFT code and BoltzTraP2 26.3.1", "known_error": "In our tests on 28 metals, its plasma frequencies missed the measured ones by 13% in the median and were mostly too high, most of all in the magnets Fe and FeSn, at 1.7 and 2.6 times the measured."}, "notes": ["BoltzTraP2 interpolated the bands from 946 irreducible k-points. The sums over the Fermi surface are at 300 K, without spin–orbit coupling. The plasma frequency is Drude's, unscreened. All electrons are taken to have one mean free path λ, which isn't calculated. Correlations that make electrons heavier are left out.", "These are the figures of the magnetic order that is given, and can change much with that order.", "The remaining notes are on the crystal's structure and ground state.", "r²SCAN can give a metal moments that are too large, or that the real one lacks, and can choose the wrong order."], "structure": {"cell": {"a": 3.561, "b": 3.805, "c": 12.781}, "sites": [["Mn", "2a", 0, 0, 0], ["Th", "4i", 0, 0, 0.3546], ["N", "2d", 0.5, 0, 0.5], ["N", "4i", 0, 0, 0.1633]], "relaxed_in": "r²SCAN", "starting_structure": "a calculated one from the Materials Project"}, "values": {"plasma_frequency_eV": 2.42, "rms_fermi_velocity_1e5_m_per_s": 3.61, "resistivity_times_mean_free_path_1e-16_ohm_m2": 33.3, "lowest_plasma_frequency_eV": 0.9, "highest_plasma_frequency_eV": 2.96, "resistivity_times_mean_free_path_along_best_axis_1e-16_ohm_m2": 21.1, "resistivity_times_mean_free_path_along_worst_axis_1e-16_ohm_m2": 129}, "ground_state": {"method": "r²SCAN", "program": "dft", "energy_above_hull_meV_per_atom": 0, "magnetic_order": "antiferromagnetic"}, "notes_on_the_results": {"notes": ["The plasma frequency is 2.96 eV along a, 2.84 along b and 0.90 along c, with a root mean square of 2.42. On their own k-mesh, these sums have 0.25 states per eV and atom at the Fermi level.", "The resistivity times λ is 21.1 × 10⁻¹⁶ Ω m² along a, 28.6 along b and 129 along c, with a harmonic mean of 33.3."]}, "run_times": {"this_property": ["r²SCAN single point with band energies, 6 runs (12 atoms, 540 k-points, spin-polarised): from 24 s (bands at 138 k-points) to 48 s (bands at 473 k-points) on 16 vCPUs (AMD EPYC), summing to 3.4 min.", "BoltzTraP2, band interpolation and Boltzmann transport, 3 runs (12 atoms, 8 bands): from 5 s (348 irreducible k-points) to 9 s (946 irreducible k-points) on 4 vCPUs (AMD EPYC), summing to 20 s.", "Together these used 56 vCPU-minutes."]}}